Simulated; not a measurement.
{"formula": "LaCu3Ti4O12", "space_group": "Im-3", "property": "plasma frequency and Fermi velocity", "method": {"name": "r²SCAN+U (U = 3 eV on Cu and 1.4 eV on Ti)", "program": "The DFT code and BoltzTraP2 26.3.1", "known_error": "In our tests on 28 metals, its plasma frequencies missed the measured ones by 13% in the median and were mostly too high, most of all in the magnets Fe and FeSn, at 1.7 and 2.6 times the measured."}, "notes": ["BoltzTraP2 interpolated the bands from 61 irreducible k-points. The sums over the Fermi surface are at 300 K, without spin–orbit coupling. The plasma frequency is Drude's, unscreened. All electrons are taken to have one mean free path λ, which isn't calculated. Correlations that make electrons heavier are left out.", "These figures depend on the U, and this method can leave a real Mott insulator metallic.", "These are the figures of the magnetic order that is given, and can change much with that order.", "The remaining notes are on the crystal's structure and ground state.", "r²SCAN+U can choose the wrong magnetic order, or give one to a crystal that really has none."], "caution": "The crystal's structure or ground state is in some doubt; see the notes after the results.", "values": {"plasma_frequency_eV": 1.38, "rms_fermi_velocity_1e5_m_per_s": 1.6, "resistivity_times_mean_free_path_1e-16_ohm_m2": 42.3, "spin_polarisation_of_current_percent": -100}, "structure": {"cell": {"a": 7.476}, "sites": [["La", "2a", 0, 0, 0], ["Cu", "6b", 0, 0.5, 0.5], ["Ti", "8c", 0.25, 0.25, 0.25], ["O", "24g", 0, 0.1809, 0.2987]], "relaxed_in": "r²SCAN+U (U = 3 eV on Cu and 1.4 eV on Ti)", "starting_structure": "a calculated one from the Alexandria database"}, "ground_state": {"method": "r²SCAN+U", "program": "dft", "energy_above_hull_meV_per_atom": 28, "magnetic_order": "ferromagnetic", "kind_of_order_is_decided_in_this_method": false}, "notes_on_the_results": {"notes": ["The mean plasma frequency is 0.00 eV for the majority spin and 1.38 eV for the minority spin, which add in squares. In these sums the two spins have 0.00 and 0.30 states per eV and atom. With one relaxation time, the current's spin polarisation is 100%, in favour of the minority spin.", "The remaining notes are on the crystal's structure and ground state.", "The magnetic order is undecided, since the lowest states are too close to rank with confidence.", "The ground state's Fermi level lies about 0.3 eV above a gap of about 1.3 eV, with 1 electron between them for every 20 atoms.", "The crystal comes out as a metal with its U, which suits insulators: a U favours moments, and an order of charges or orbitals that would open a gap can be missed."]}, "run_times": {"this_property": ["r²SCAN+U single point with band energies, 3 runs (20 atoms, 8×8×8 k-mesh, spin-polarised): from 19 s (bands at 61 k-points) to 78 s (bands at 320 k-points) on 16 vCPUs (Intel Xeon), summing to 2.0 min.", "BoltzTraP2, band interpolation and Boltzmann transport, 2 runs (20 atoms, 5 bands): 4 s (24 irreducible k-points) and 4 s (61 irreducible k-points) on 4 vCPUs (AMD EPYC).", "Together these used 33 vCPU-minutes."]}}